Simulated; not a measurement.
{"formula": "Ni6GeAs", "space_group": "P4/mmm", "property": "optical response and colour of a metal", "method": {"name": "r²SCAN", "program": "dft", "known_error": "In our tests on 21 metals, its reflectance near 633 nm missed the measured one by 4 percentage points in the median, but by 19 to 28 in copper, TiN and AuAl₂, and in an earlier test by 38 in VN."}, "notes": ["The spectrum is that of independent particles, without local fields or spin–orbit coupling. The free electrons' damping isn't calculated, but taken as 0.1 eV. The transitions between bands are smeared by 0.1 eV, and their lifetimes, which would smooth peaks and dips, are left out.", "A reflectance is a flat surface's at normal incidence, and the colour is that of its mirror reflection in daylight. They and ε are means over polarisations. The film is free-standing and has that mean ε, and the sunlight is AM1.5G. The sphere is far smaller than the wavelength, and a value for a range is a mean over photon energy.", "The lowest plasmon is taken as the first energy at which ε₁ rises through zero with an ε₂ under 2, or under 5 if that zero is sharp. The strongest peak of energy loss can lie far higher. Over 8 eV ε₁ often grazes zero, so the plasmon can be many eV wide, and another zero could have counted. Its energy hasn't been tested against measurement."], "structure": {"cell": {"a": 3.539, "c": 7.088}, "sites": [["Ni", "1a", 0, 0, 0], ["Ni", "1b", 0, 0, 0.5], ["Ni", "4i", 0, 0.5, 0.2496], ["Ge", "1c", 0.5, 0.5, 0], ["As", "1d", 0.5, 0.5, 0.5]], "relaxed_in": "r²SCAN", "starting_structure": "a calculated one, made by putting other elements into a structure from the Materials Project or the Crystallography Open Database and relaxing it with the learned potential PET-OMat"}, "values": {"unscreened_plasma_energy_of_free_electrons_eV": 2.94, "least_unscreened_plasma_energy_over_polarisations_eV": 2.68, "polarisation_of_plasmon_and_onset": "across c", "lowest_plasmon_eV": 18.62, "interband_onset_eV": null, "reflectance_percent": {"450 nm": 56, "550 nm": 66, "633 nm": 70, "650 nm": 71}, "permittivity_at_633_nm": {"ε1": -15, "ε2": 27}, "interband_ε2": {"0.5 eV": 31, "0.75 eV": 22, "1 eV": 41, "1.25 eV": 65, "1.5 eV": 62, "2 eV": 25, "3 eV": 9.4, "5 eV": 9.5}, "plasmonic_quality_−ε1/ε2_at_633_nm": 0.58, "colour_CIELAB": {"L*": 85, "a*": 0, "b*": 9, "C*": 9}, "sunlight_absorbed_by_an_opaque_piece_percent": 36, "daylight_through_a_10_nm_film_percent": 21, "width_of_hyperbolic_range_eV": 0.0, "absorption_of_a_small_sphere_in_water_um2_per_um3": {"400 to 700 nm": 18, "700 to 1350 nm": 2.2}, "mean_interband_ε2_from_800_to_2500_nm": 44}, "ground_state": {"method": "r²SCAN", "program": "dft", "energy_above_hull_meV_per_atom": 33, "magnetic_order": "none"}, "notes_on_the_results": {"notes": ["The free electrons' plasma energy is 2.94 eV (3.1 across c and 2.7 along c). The plasmon is given for light polarised across c, where the crystal conducts best. That polarisation's ε₁ first rises through zero at 0.47 eV, but with an ε₂ of 41 that is too damped to count as a plasmon. The lowest zero that is sharp, or has little loss, is the plasmon at 18.62 eV.", "Up to 8 eV, the mean ε₂ of the transitions between bands has local peaks of 69 at 1.4 eV and 12 at 4.3 eV. For light polarised across c, the ε₂ of the transitions between bands is already over 1 at 0.3 eV, the lowest energy that is looked at, so no onset is given. A clear window, in which it stays under 1 just above the plasmon, is looked for only where the plasmon lies under 5 eV.", "Between 0.5 and 5 eV, a small sphere of it in water absorbs with its most prominent peak at 3.65 eV, where its cross-section for each volume is 39 μm² per μm³ and ε is 0.30 + 8.1i. The sphere's plasmon needs ε₁ near −3.5 and a small ε₂.", "From 5.19 eV to 5.48 eV, ε₁ is negative for one polarisation and positive for another, and that is the widest of several such stretches. But to count as hyperbolic it has to be larger in size than ε₂ in both, and no such range is 0.05 eV wide. Within that stretch it comes nearest at 5.32 eV, where ε is 0.60 + 8.6i across c and −0.36 + 8.9i along c."]}, "run_times": {"this_property": ["r²SCAN single point with independent-particle optics (8 atoms, 648 k-points, 324-point k-mesh for the optics, 131 bands, k·p interpolation between the k-points): 66 s on 4 vCPUs (AMD EPYC)."]}}